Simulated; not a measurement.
{"formula": "LaP", "space_group": "Fm-3m", "property": "point defect", "of": {"defect": "Ca on La's site"}, "method": {"name": "r²SCAN+rVV10 supercell at one k-point, searched from several starting structures in PBEsol, corrected for its size, and set against HSE06's band edges", "program": "VASP 6.6.1, with our DFT code for the band edges and the permittivity, and pydefect 0.10.1 for the correction", "known_error": "Twenty-four acceptors' levels were 0.26 eV from measured ones on average, and mostly too deep; formation energies were 0.5 eV off for Schottky and Frenkel pairs, nearly all in halides, and a like calculation of neutral oxygen vacancies was 0.8 eV off; those tests had no host whose gap r²SCAN closes."}, "caution": "Some of these results are doubtful; see the notes after them.", "values": {"host_band_gap_eV": 0.13, "stable_charges": [0, -1], "transition_levels": [{"charges": "0/-1", "above_valence_band_eV": 0.0, "below_conduction_band_eV": 0.12, "kind": "shallow acceptor"}], "formation_energy_with_fermi_level_at_valence_band_top_eV": {"0": 0.77, "-1": 0.77}, "formation_energy_with_fermi_level_in_mid_gap_eV": 0.71, "growth_for_these_energies": {"favours_the_defect": "most", "chemical_potentials_from_elements_at_0_K_eV": {"Ca": -1.77, "La": -2.83}, "in_equilibrium_with": ["solid CaP from the Materials Project"]}}, "structure": {"cell": {"a": 6.05}, "sites": [["La", "4a", 0, 0, 0], ["P", "4b", 0.5, 0.5, 0.5]], "relaxed_in": "r²SCAN+rVV10", "starting_structure": "a measured one from the Crystallography Open Database"}, "ground_state": {"method": "r²SCAN+rVV10", "program": "our DFT code", "energy_above_hull_meV_per_atom": 0, "magnetic_order": "none"}, "notes_on_the_results": {"notes": ["Charges from +1 to −1 were calculated, in a supercell of 54 atoms whose images lie 12.8 Å apart. There, at one mean-value k-point, away from Γ, VASP relaxed eight defect structures with PBEsol, and then, with r²SCAN+rVV10, the best at each charge that the defect held. A relaxation stops, often at its first step in the second functional, once it is predicted to gain under 4 meV more in the first or 8 meV in the second, and that gain is counted. One that runs out of steps may have up to 50 meV left. The size correction (after Kumagai and Oba) uses a static permittivity of 58. Across a direct gap of only 0.32 eV that permittivity may be too large, and so the correction too small. It may also be unconverged.", "Aligned by the mean electrostatic potential, HSE06's valence-band top lies 0.11 eV below r²SCAN+rVV10's, and its conduction-band bottom 0.03 eV below r²SCAN+rVV10's, whose gap is 0.05 eV with the supercell's settings. Since its bands meet or nearly do, r²SCAN+rVV10's edges needn't be the same states as HSE06's, so whatever rests on them is rough. Unless it is said below, a deep level stays put while those edges move, so its depth changes by that edge's shift.", "The level (0/−1) is shallow: no deeper state of its hole was found by a search that began in PBEsol, and a hydrogen-like model with a calculated band mass of 0.52 free-electron masses binds it by under 0.01 eV.", "At a charge of −1, it has 6 P at 3.06 Å, where La had 6 P at 3.03 Å.", "Much of the conduction-band bottom lies on La, whose 4f levels r²SCAN+rVV10 misplaces, so the defect's levels are less sure than usual.", "With the Fermi level at the valence-band top, the formation energy is 2.36 eV at a charge of +1. By these runs that charge is never stable, and in a larger cell the defect may not keep it.", "With so narrow a gap in r²SCAN the bands are far from parabolic, so the band mass is rough, and so is a shallow level's depth. Only the nearest neighbours are listed, so longer bonds may be left out.", "The remaining notes are on the crystal's structure and ground state.", "The ground state's bands, in r²SCAN+rVV10, touch or overlap only slightly, and that functional can close a real gap."]}, "run_times": {"this_property": ["Our DFT code, r²SCAN single point, 2 runs (2 atoms): 4 s (6×6×6 k-mesh) and 7 s (16×16×16 k-mesh) on 4 vCPUs (AMD EPYC).", "Our DFT code, r²SCAN single point with band energies, 4 runs (2 atoms): from 4 s (9×9×9 k-mesh, bands at 3 k-points) to 6 s (9×9×9 k-mesh, bands at 132 k-points) on 4 vCPUs (AMD EPYC), summing to 20 s.", "Our DFT code, HSE06 single point with band energies, 4 runs (2 atoms, 7×7×7 k-mesh): from 13 s (bands at 2 k-points) to 34 s (bands at 6 k-points) on 16 vCPUs (AMD EPYC), summing to 84 s.", "Our DFT code, r²SCAN DFPT Γ-point phonons, permittivity and Born charges with their ground state (2 atoms, 9×9×9 k-mesh, 14×14×14 k-mesh for the density and further k-points of its own for the field's response): 19 s on 4 vCPUs (AMD EPYC).", "pydefect, finite-size charge corrections, 7 runs: 2 to 3 s each on 4 vCPUs, summing to 15 s.", "Its runs, timed or not, include those on the perfect crystal, and any on an element, but not those behind its hull of competing phases."]}}